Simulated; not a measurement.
{"material": "amorphous SiO₂/largely crystalline HfO₂ with an oxide layer of 75% In and 25% Mg", "family": "dipole layers between amorphous silica and largely crystalline hafnia", "design": {"dopant": "Mg", "codopant": "In", "share": 75}, "added_cations_1e14_per_cm2": {"In": 5.44, "Mg": 1.81}, "method": "Learned potentials made this structure. NEP89 quenched the two films, and PET-MAD relaxed them, and then, with every mass set to 25 u, melted the middle of the stack at 5000 K, held it at 3200 K for 4.5 ps, cooled it to 1400 K in 9 ps and then to 100 K, and relaxed it. r²SCAN at 500 eV (PAW, Γ point, dipole correction) then relaxed it for up to 12 steps, towards 0.12 eV/Å. Atoms tagged 0 stayed where the potentials put them, and those tagged 2 moved as one body. The undoped stacks' and crystalline oxides' values were calculated beforehand in the DFT code, with the same PAW files. A threshold shift is the vacuum step of a blank, which is the same stack with a layer of HfO₂, less this stack's.", "check_against_measurements": "This method missed its check: for six elements, differences between mean shifts were 0.32 V off, where 0.25 was allowed and predicting no change gives 0.44. That supports a large change's direction, and not its size. The other quantities are unchecked. No measured shift was compared for In.", "limits": "There is no silicon channel, gate metal or fixed charge, and the layer was put at the interface by hand. The potentials have no explicit long-range electrostatics. PET-MAD's energies favour large dipoles more than r²SCAN's do, so it probably exaggerates differences between layers. The slab's free faces can set its gap. The melt's height is fixed by an assumed volume for each oxide, which the added thickness mostly repeats.", "note": "This is one small glass. Its step scatters from glass to glass by 0.6 to 1.2 V, depending on the layer, so only the mean of many is a prediction. A state's shares are as the DFT code divides it among the atoms, and another division would give other shares.", "zero_of_the_shifts": "The blank only adds HfO₂ to HfO₂, which should shift nothing, yet its vacuum step lies 0.26 ± 0.05 V from that of the stack with no layer, for an unknown cause. So the zero of these shifts is unsure by about that much, and those from the blank were mostly more negative than the measured ones.", "threshold_shift_of_all_cells_V": {"mean": -0.276, "standard_error": 0.065, "cells": 128, "mean_from_the_stack_with_no_layer": -0.012}, "r2SCAN": {"vacuum_step_hafnia_less_silica_eV": -1.236, "slab_gap_eV": 3.056, "highest_filled_state_shares": {"O": 0.94, "Si": 0.01, "Hf": 0.04, "In": 0.0, "Mg": 0.01}, "lowest_empty_state_shares": {"O": 0.55, "Si": 0.06, "Hf": 0.02, "In": 0.36, "Mg": 0.01}, "threshold_shift_V": -0.389, "largest_force_left_eV_per_angstrom": 0.08, "dopants": {"In": {"effective_coordination_number": 4.44, "oxygen_bond_angstrom": 2.12, "share_of_its_oxygens_on_Si": 0.58, "share_of_its_oxygens_on_Hf": 0.5}, "Mg": {"effective_coordination_number": 3.89, "oxygen_bond_angstrom": 1.98, "share_of_its_oxygens_on_Si": 0.83, "share_of_its_oxygens_on_Hf": 0.17}}, "Si_O_Si_bridges": 36, "oxygens_on_one_Si": 24, "O_O_bonds": 0}, "structure_from_the_learned_potentials": {"cell_angstrom": [10.5, 10.5, 29.0], "elements": "O Si O O O O O O O O O O O Si Si Si O O Si Si O O O O Si Si O Si Si O Si O Si O O O O Si O Si Si O O O Si O O O O O Si O O O O O O O Si O Si O Si O O Si Si Si Si O O O O Hf O O O Hf O O O Hf O O Hf O O Hf Hf O O Hf O O O O Hf O O O O Hf Hf O Hf O Hf Hf O Hf O O O Hf O O Hf O O Hf O O O Hf Hf O Hf O O O O Hf Hf O O Hf O O O O O Hf O O O O In In O O O O In O O In In Mg In O Mg O O", "tags": "1001100011101111001100100000111001101100011111010110100111100001110011001211212221112211222111111221212222212112122211212211211122122112211122211111111111111111111", "positions_angstrom": [[0.342, 9.949, 11.884], [8.002, 7.991, 6.145], [7.133, 3.147, 7.516], [7.916, 6.592, 9.603], [1.224, 4.667, 10.663], [8.863, 3.274, 5.608], [6.727, 7.056, 5.758], [1.797, 2.548, 8.595], [2.962, 1.114, 13.542], [2.856, 4.806, 13.8], [1.402, 7.264, 10.368], [3.029, 1.208, 6.681], [4.979, 6.147, 15.495], [10.268, 7.133, 16.271], [9.311, 9.54, 11.449], [5.924, 5.595, 14.288], [7.755, 9.486, 5.483], [6.931, 1.698, 5.259], [4.708, 4.975, 11.477], [2.107, 3.148, 16.715], [6.109, 5.636, 7.891], [7.339, 0.576, 7.619], [3.908, 10.18, 15.624], [2.779, 5.827, 8.496], [5.842, 5.8, 6.304], [6.678, 1.872, 8.386], [9.803, 2.257, 8.063], [6.895, 0.259, 6.06], [4.86, 9.258, 9.687], [3.16, 7.833, 14.293], [0.283, 3.558, 11.506], [10.271, 7.116, 8.276], [10.006, 3.238, 6.745], [0.804, 0.181, 9.018], [5.881, 5.237, 10.394], [5.298, 10.439, 6.063], [5.264, 5.868, 12.79], [6.954, 0.925, 11.05], [10.113, 4.796, 7.191], [2.876, 5.554, 6.897], [8.895, 7.682, 8.934], [7.015, 2.09, 9.92], [8.539, 8.728, 12.574], [5.9, 10.284, 10.439], [2.823, 0.717, 15.1], [10.492, 2.306, 10.5], [8.03, 8.326, 7.729], [3.502, 6.039, 11.056], [1.516, 6.285, 6.312], [0.849, 8.094, 17.122], [9.55, 2.482, 16.263], [4.183, 9.732, 8.228], [3.463, 7.438, 17.081], [0.881, 2.665, 6.096], [4.234, 6.1, 6.173], [9.46, 8.681, 10.071], [6.211, 3.973, 14.335], [3.624, 9.056, 10.781], [2.149, 5.895, 10.068], [3.01, 3.944, 6.703], [10.464, 6.344, 6.852], [6.355, 4.455, 5.488], [4.367, 0.51, 7.266], [9.35, 4.122, 12.034], [8.455, 0.328, 11.048], [6.338, 6.342, 9.324], [2.219, 2.569, 7.015], [7.271, 3.165, 5.903], [0.463, 1.748, 9.082], [5.551, 7.787, 9.506], [9.401, 7.14, 5.846], [5.075, 1.674, 8.169], [0.041, 0.3, 19.111], [9.152, 10.088, 23.313], [5.466, 9.266, 17.739], [0.635, 6.147, 15.362], [5.652, 8.624, 21.92], [9.149, 6.416, 19.314], [2.152, 0.847, 21.733], [2.153, 3.373, 21.922], [7.403, 0.882, 23.689], [9.116, 9.628, 19.889], [2.801, 4.601, 16.634], [9.459, 8.22, 15.365], [7.402, 7.506, 22.21], [3.901, 6.132, 23.681], [9.171, 0.901, 16.397], [5.777, 8.384, 19.495], [2.153, 10.09, 23.315], [3.904, 8.94, 23.741], [9.15, 0.842, 21.73], [9.081, 3.369, 19.565], [7.399, 6.254, 14.352], [5.687, 8.395, 13.767], [3.806, 1.882, 20.085], [7.729, 7.745, 20.116], [7.748, 8.191, 14.27], [3.903, 0.882, 23.685], [2.153, 8.623, 21.922], [7.172, 10.128, 19.507], [5.653, 6.099, 21.728], [2.2, 8.026, 18.723], [3.902, 2.257, 22.214], [9.152, 3.368, 21.925], [5.653, 4.841, 23.31], [7.399, 3.692, 23.74], [3.901, 7.508, 22.212], [1.99, 4.38, 19.895], [7.401, 8.94, 23.736], [7.207, 10.313, 17.429], [2.426, 10.025, 18.469], [0.404, 3.689, 23.74], [0.541, 2.55, 20.208], [5.653, 10.091, 23.313], [9.154, 8.619, 21.922], [0.4, 6.13, 23.69], [1.987, 1.09, 19.546], [3.85, 7.993, 20.038], [9.156, 6.092, 21.729], [4.8, 8.495, 15.761], [2.147, 6.096, 21.731], [3.903, 3.691, 23.739], [6.856, 9.247, 15.734], [2.599, 6.062, 15.131], [0.402, 7.502, 22.215], [2.275, 6.015, 18.821], [4.301, 5.632, 17.98], [2.027, 2.84, 18.32], [0.403, 8.939, 23.741], [7.402, 6.133, 23.681], [3.059, 2.07, 15.999], [2.152, 4.84, 23.313], [7.401, 2.255, 22.215], [0.195, 7.917, 19.955], [7.408, 2.376, 20.11], [0.403, 2.254, 22.214], [5.652, 3.374, 21.919], [4.022, 4.46, 19.645], [9.342, 6.389, 17.359], [7.935, 4.918, 19.509], [5.655, 0.848, 21.733], [9.153, 4.839, 23.313], [0.4, 0.88, 23.685], [5.816, 6.731, 18.501], [0.598, 2.921, 16.11], [5.551, 4.094, 17.58], [5.524, 2.795, 19.26], [4.128, 7.845, 12.502], [8.91, 3.175, 17.58], [0.031, 4.943, 19.671], [1.252, 0.219, 15.193], [6.75, 1.619, 12.481], [0.128, 10.019, 16.878], [8.89, 9.195, 17.942], [6.395, 1.611, 17.416], [1.485, 9.225, 10.185], [7.86, 3.238, 13.065], [3.003, 3.053, 13.015], [6.795, 3.253, 16.262], [8.571, 3.013, 15.061], [1.054, 0.839, 13.117], [1.068, 2.778, 12.687], [4.316, 3.492, 11.686]]}, "structure_after_r2SCAN": {"cell_angstrom": [10.5, 10.5, 29.0], "elements": "O Si O O O O O O O O O O O Si Si Si O O Si Si O O O O Si Si O Si Si O Si O Si O O O O Si O Si Si O O O Si O O O O O Si O O O O O O O Si O Si O Si O O Si Si Si Si O O O O Hf O O O Hf O O O Hf O O Hf O O Hf Hf O O Hf O O O O Hf O O O O Hf Hf O Hf O Hf Hf O Hf O O O Hf O O Hf O O Hf O O O Hf Hf O Hf O O O O Hf Hf O O Hf O O O O O Hf O O O O In In O O O O In O O In In Mg In O Mg O O", "tags": "1001100011101111001100100000111001101100011111010110100111100001110011001211212221112211222111111221212222212112122211212211211122122112211122211111111111111111111", "positions_angstrom": [[0.313, 9.925, 11.845], [8.002, 7.991, 6.145], [7.133, 3.147, 7.516], [7.919, 6.601, 9.615], [1.215, 4.617, 10.614], [8.863, 3.274, 5.608], [6.727, 7.056, 5.758], [1.797, 2.548, 8.595], [2.948, 0.998, 13.369], [2.886, 4.708, 13.648], [1.403, 7.222, 10.407], [3.029, 1.208, 6.681], [4.957, 6.015, 15.408], [10.214, 6.971, 16.071], [9.286, 9.531, 11.409], [5.904, 5.446, 14.216], [7.755, 9.486, 5.483], [6.931, 1.698, 5.259], [4.705, 4.872, 11.41], [2.121, 3.015, 16.532], [6.109, 5.636, 7.891], [7.339, 0.576, 7.619], [3.959, 10.074, 15.429], [2.779, 5.827, 8.496], [5.842, 5.8, 6.304], [6.678, 1.872, 8.386], [9.803, 2.257, 8.063], [6.895, 0.259, 6.06], [4.841, 9.233, 9.676], [3.128, 7.72, 14.188], [0.278, 3.517, 11.469], [10.271, 7.116, 8.276], [10.006, 3.238, 6.745], [0.825, 0.155, 8.961], [5.896, 5.197, 10.362], [5.298, 10.439, 6.063], [5.253, 5.725, 12.731], [6.923, 0.891, 11.031], [10.113, 4.796, 7.191], [2.876, 5.554, 6.897], [8.895, 7.682, 8.934], [6.997, 2.079, 9.923], [8.482, 8.671, 12.465], [5.878, 10.256, 10.418], [2.853, 0.594, 14.927], [10.525, 2.227, 10.498], [8.03, 8.326, 7.729], [3.505, 5.962, 11.013], [1.516, 6.285, 6.312], [0.807, 7.892, 16.939], [9.584, 2.331, 16.083], [4.183, 9.732, 8.228], [3.425, 7.307, 16.922], [0.881, 2.665, 6.096], [4.234, 6.1, 6.173], [9.489, 8.7, 10.022], [6.188, 3.829, 14.257], [3.591, 9.013, 10.735], [2.135, 5.856, 10.054], [3.01, 3.944, 6.703], [10.464, 6.344, 6.852], [6.355, 4.455, 5.488], [4.367, 0.51, 7.266], [9.33, 4.086, 11.934], [8.433, 0.313, 10.999], [6.343, 6.329, 9.326], [2.219, 2.569, 7.015], [7.271, 3.165, 5.903], [0.472, 1.718, 9.059], [5.542, 7.762, 9.508], [9.401, 7.14, 5.846], [5.075, 1.674, 8.169], [-0.009, 0.177, 19.012], [9.126, 9.916, 23.126], [5.423, 9.163, 17.594], [0.575, 5.981, 15.15], [5.625, 8.452, 21.733], [9.118, 6.26, 19.103], [2.126, 0.675, 21.546], [2.126, 3.2, 21.734], [7.376, 0.709, 23.502], [9.09, 9.469, 19.733], [2.784, 4.48, 16.465], [9.428, 8.071, 15.176], [7.375, 7.334, 22.023], [3.874, 5.96, 23.494], [9.237, 0.747, 16.214], [5.754, 8.239, 19.318], [2.126, 9.917, 23.128], [3.877, 8.768, 23.554], [9.124, 0.67, 21.543], [9.071, 3.217, 19.398], [7.385, 6.095, 14.241], [5.661, 8.252, 13.627], [3.782, 1.705, 19.898], [7.703, 7.576, 19.931], [7.706, 8.04, 14.13], [3.876, 0.71, 23.498], [2.126, 8.45, 21.735], [7.157, 9.966, 19.342], [5.626, 5.926, 21.541], [2.161, 7.854, 18.546], [3.875, 2.085, 22.027], [9.125, 3.195, 21.738], [5.626, 4.669, 23.123], [7.372, 3.52, 23.553], [3.874, 7.336, 22.024], [1.971, 4.23, 19.72], [7.374, 8.768, 23.549], [7.197, 10.154, 17.273], [2.265, 9.89, 18.2], [0.377, 3.517, 23.553], [0.538, 2.409, 20.023], [5.626, 9.918, 23.126], [9.127, 8.447, 21.735], [0.373, 5.958, 23.503], [1.96, 0.95, 19.35], [3.818, 7.862, 19.846], [9.129, 5.919, 21.542], [4.779, 8.361, 15.635], [2.12, 5.924, 21.544], [3.876, 3.519, 23.552], [6.839, 9.06, 15.607], [2.542, 5.943, 14.976], [0.375, 7.33, 22.028], [2.259, 5.865, 18.652], [4.299, 5.493, 17.791], [2.02, 2.682, 18.127], [0.376, 8.766, 23.554], [7.375, 5.961, 23.494], [3.09, 1.966, 15.802], [2.125, 4.668, 23.126], [7.374, 2.082, 22.028], [0.17, 7.753, 19.771], [7.397, 2.221, 19.924], [0.376, 2.082, 22.027], [5.625, 3.202, 21.732], [3.996, 4.296, 19.451], [9.277, 6.218, 17.145], [7.92, 4.756, 19.304], [5.628, 0.676, 21.546], [9.126, 4.667, 23.126], [0.373, 0.707, 23.498], [5.804, 6.616, 18.287], [0.62, 2.805, 15.915], [5.551, 3.952, 17.424], [5.504, 2.643, 19.092], [4.084, 7.723, 12.394], [8.935, 3.012, 17.407], [0.012, 4.802, 19.47], [1.288, 0.099, 15.07], [6.726, 1.547, 12.476], [0.2, 9.882, 16.779], [8.903, 9.072, 17.772], [6.413, 1.464, 17.266], [1.451, 9.181, 10.145], [7.844, 3.199, 12.952], [3.024, 2.942, 12.894], [6.849, 3.118, 16.152], [8.594, 2.865, 14.898], [1.008, 0.814, 13.059], [1.05, 2.762, 12.672], [4.314, 3.377, 11.535]]}, "run_times": ["melt and quench of 2 cells with the learned potential PET-MAD, 64 runs (163 atoms): 2,043 to 5,865 s each on 4 vCPUs (AMD EPYC, Intel Xeon).", "r²SCAN relaxation, 128 runs (163 atoms): 87 to 713 s each on 16 vCPUs (AMD EPYC, Intel Xeon).", "HSE06 single point, 4 runs (163 atoms): 634 to 851 s each on 16 vCPUs (AMD EPYC, Intel Xeon)."]}